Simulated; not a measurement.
{"formula": "C14H34N4O4", "space_group": "P-1", "property": "band gap under pressure", "method": {"name": "r²SCAN+rVV10, from cells of slightly less and more volume with the shape and atoms relaxed, at 0 K", "program": "dft", "known_error": "In our tests of r²SCAN on nine mostly stiff crystals without moments, the gap's dE/d ln V was on average 1.0 eV from the measured one and its dE/dP 7 meV per GPa, though a soft crystal's error per GPa can be many times that."}, "notes": ["Its molecules, chains or layers are only weakly bound to one another, so the modulus, and any slope per GPa, is rough.", "The remaining notes are on the crystal's structure and ground state.", "In a crystal of molecules, the gap in r²SCAN+rVV10 was typically 35 to 45% narrower than by G₀W₀ in our tests."], "caution": "Some of these results are doubtful; see the notes after them.", "values": {"gap_slope_with_pressure_meV_per_GPa": 18.9, "gap_slope_with_log_volume_eV": -0.26, "least_direct_gap_slope_with_log_volume_eV": 0.07, "hydrostatic_bulk_modulus_GPa": 13.8}, "structure": {"cell": {"a": 5.107, "b": 7.276, "c": 11.873, "alpha": 86.36, "beta": 80.02, "gamma": 76.03}, "sites": [["C", "2i", 0.0243, 0.3595, 0.1373], ["C", "2i", 0.0624, 0.9135, 0.9631], ["C", "2i", 0.1124, 0.631, 0.2375], ["C", "2i", 0.1487, 0.1859, 0.064], ["C", "2i", 0.2367, 0.4595, 0.1624], ["C", "2i", 0.3273, 0.7255, 0.2645], ["C", "2i", 0.4194, 0.7643, 0.5782], ["H", "2i", -0.0001, 0.5872, 0.3178], ["H", "2i", 0.0364, 0.2654, 0.8047], ["H", "2i", 0.0873, 0.6829, 0.7818], ["H", "2i", 0.1276, 0.5409, 0.9056], ["H", "2i", 0.1783, 0.9549, 0.8827], ["H", "2i", 0.2127, 0.8129, 1.0062], ["H", "2i", 0.1916, 0.8206, 0.419], ["H", "2i", 0.1672, 0.9962, 0.6541], ["H", "2i", 0.1605, 0.2857, 0.431], ["H", "2i", 0.2653, 0.2273, 0.9838], ["H", "2i", 0.2984, 0.0861, 0.1078], ["H", "2i", 0.2844, 0.4545, 0.4921], ["H", "2i", 0.3482, 0.5033, 0.0816], ["H", "2i", 0.3896, 0.3589, 0.2041], ["H", "2i", 0.4267, 0.7856, 0.1866], ["H", "2i", 0.4862, 0.6216, 0.3011], ["H", "2i", 0.5173, 0.9832, 0.6507], ["O", "2i", 0.2116, 0.8788, 0.3418], ["O", "2i", 0.2274, 0.7037, 0.5497], ["N", "2i", 0.3193, 0.3277, 0.4537], ["N", "2i", 0.3651, 0.921, 0.6399]], "relaxed_in": "r²SCAN+rVV10", "starting_structure": "a measured one from the Crystallography Open Database"}, "ground_state": {"method": "r²SCAN+rVV10", "program": "dft", "energy_above_hull_meV_per_atom": 57, "band_gap_eV": 6.01, "magnetic_order": "none"}, "notes_on_the_results": {"notes": ["With 2% less and more volume (steps of 0.02 in ln V), and the shape and atoms relaxed, the pressure changes by +0.30 and −0.25 GPa, which is a bulk modulus of 13.8 GPa. Each 1% of volume changes a by 0.20%, b by 0.20% and c by 0.45%, and the angles too.", "The r²SCAN+rVV10 gap changes by +4 meV when squeezed and by −7 meV when stretched, so dE/d ln V is −0.26 eV and dE/dP is 18.9 meV per GPa.", "The least direct gap changes by −2 meV when squeezed and by 0 meV when stretched, so its dE/d ln V is 0.07 eV and its dE/dP is −4.9 meV per GPa. The two sides differ, so that slope is rough.", "A slope of under 1 eV in the volume is within the method's error, so even its sign is unsure.", "The remaining notes are on the crystal's structure and ground state.", "Its volume ends 9% smaller than in the measured structure from which it began. The calculation leaves out thermal and zero-point expansion."]}, "run_times": {"this_property": ["r²SCAN+rVV10 relaxation in a fixed cell, 11 runs (56 atoms, 112 k-points): from 21 s (4 steps) to 2.2 min (7 steps) on 16 vCPUs, summing to 13 min.", "r²SCAN+rVV10 single point with band energies, 3 runs (56 atoms, 30 k-points): from 8 s (bands at 43 k-points) to 14 s (bands at 42 k-points) on 16 vCPUs (AMD EPYC), summing to 30 s.", "Together these used 3.6 vCPU-hours."]}}